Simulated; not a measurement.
{"formula": "ThZn4", "space_group": "I4/mmm", "property": "plasma frequency and Fermi velocity", "method": {"name": "r²SCAN", "program": "The DFT code and BoltzTraP2 26.3.1", "known_error": "In our tests on 28 metals, its plasma frequencies missed the measured ones by 13% in the median and were mostly too high, most of all in the magnets Fe and FeSn, at 1.7 and 2.6 times the measured."}, "notes": ["BoltzTraP2 interpolated the bands from 525 irreducible k-points. The sums over the Fermi surface are at 300 K, without spin–orbit coupling. The plasma frequency is Drude's, unscreened. All electrons are taken to have one mean free path λ, which isn't calculated. Correlations that make electrons heavier are left out."], "structure": {"cell": {"a": 4.255, "c": 10.206}, "sites": [["Th", "2a", 0, 0, 0], ["Zn", "4d", 0, 0.5, 0.25], ["Zn", "4e", 0, 0, 0.3813]], "relaxed_in": "r²SCAN", "starting_structure": "a measured one from the Crystallography Open Database"}, "values": {"plasma_frequency_eV": 5.17, "rms_fermi_velocity_1e5_m_per_s": 6.72, "resistivity_times_mean_free_path_1e-16_ohm_m2": 12.8, "lowest_plasma_frequency_eV": 5.16, "highest_plasma_frequency_eV": 5.2, "resistivity_times_mean_free_path_along_best_axis_1e-16_ohm_m2": 12.3, "resistivity_times_mean_free_path_along_worst_axis_1e-16_ohm_m2": 13.0}, "ground_state": {"method": "r²SCAN", "program": "dft", "energy_above_hull_meV_per_atom": 0, "magnetic_order": "none"}, "notes_on_the_results": {"notes": ["The plasma frequency is 5.16 eV in the ab plane and 5.20 along c, with a root mean square of 5.17.", "The resistivity times λ is 13.0 × 10⁻¹⁶ Ω m² in the ab plane and 12.3 along c, with a harmonic mean of 12.8."]}, "run_times": {"this_property": ["r²SCAN single point with band energies, 4 runs (5 atoms, 512 k-points): from 8 s (bands at 89 k-points) to 11 s (bands at 210 k-points) on 4 vCPUs (AMD EPYC), summing to 36 s.", "r²SCAN single point with band energies (5 atoms, 512 k-points, bands at 525 k-points): 7 s on 16 vCPUs (AMD EPYC).", "BoltzTraP2, band interpolation and Boltzmann transport, 3 runs (5 atoms): from 5 s (3 bands, 89 irreducible k-points) to 10 s (4 bands, 525 irreducible k-points) on 4 vCPUs (AMD EPYC), summing to 21 s.", "Together these used 5.7 vCPU-minutes."]}}